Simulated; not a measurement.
{"formula": "KNaPa2O6", "space_group": "R3", "property": "spin–orbit splittings at the band edges", "method": {"name": "r²SCAN with spin–orbit coupling", "program": "dft", "known_error": "In our tests on 11 semiconductors with no atom heavier than tellurium, r²SCAN's split-off energies were typically 5% under the measured ones (in Carrier and Wei, arXiv:cond-mat/0403409), while its gaps are usually too narrow, and its spin splittings have had only one test against measurement (Sakano et al., arXiv:1205.3005)."}, "notes": ["The bands, and so the gap, were made self-consistent with spin–orbit coupling, with no atom moved.", "Coordinates of k are in the reciprocal axes of the conventional cell.", "The remaining notes are on the crystal's structure and ground state.", "Few compounds of Pa have been made, so a missing competing phase is likelier than usual.", "Where empty 5f levels set the gap, that in r²SCAN can be far narrower than a hybrid functional's, and we haven't tested it against measurement.", "With spin–orbit coupling a gap in r²SCAN is usually too narrow, so it needn't be nearer the real one than the gap without."], "structure": {"cell": {"a": 6.019, "c": 14.996}, "sites": [["K", "3a", 0, 0, 0], ["Na", "3a", 0, 0, 0.4777], ["Pa", "3a", 0, 0, 0.25], ["Pa", "3a", 0, 0, 0.7522], ["O", "9b", 0.0011, 0.4181, 0.5021], ["O", "9b", 0.0081, 0.5586, 0.0054]], "relaxed_in": "r²SCAN", "starting_structure": "a calculated one from the Alexandria database"}, "values": {"r²SCAN_gap_without_the_coupling_eV": 3.47, "r²SCAN_gap_with_the_coupling_eV": 2.83, "valence_top_at": "near k = (0, 0, 0.19)", "conduction_bottom_at": "near k = (0, 0, 0.19)", "valence_spin_splitting_meV": 110, "valence_spin_splitting_coefficient_α_eV_Å": 0.69, "conduction_spin_splitting_meV": 18, "conduction_spin_splitting_coefficient_α_eV_Å": 0.11}, "ground_state": {"method": "r²SCAN", "program": "dft", "energy_above_hull_meV_per_atom": 25, "magnetic_order": "none"}, "notes_on_the_results": {"notes": ["Without the coupling, neither edge is a threefold level that lies clear of the other bands, so no split-off energy is given.", "Spins at the valence edge: the band's two branches lie 106 meV apart. The edge lies 0.079 Å⁻¹ from Γ, where time reversal makes them meet, and 22 meV higher than the band there. Near Γ they part by 2αk, with a linear coefficient α of 0.69 eV Å along [0 0 1] and next to nothing across it. The spins keep mostly to one axis, along [0 0 1]. Their component along it makes up 100% of their squared length, with each direction of k weighted by its splitting squared. Rashba's pattern makes up 0% of the spins' squared length, with the same weights.", "Spins at the conduction edge: the band's two branches lie 18 meV apart. The edge lies 0.079 Å⁻¹ from Γ, where time reversal makes them meet, and 4.9 meV lower than the band there. Near Γ they part by 2αk, with a linear coefficient α of 0.11 eV Å along [0 0 1] and 0.05 across it. The spins point towards the point or away from it, in a radial pattern, one way where k lies along [0 0 1] and the other way where it lies across that. Their component along any one axis makes up at most 67% of their squared length, with each direction of k weighted by its splitting squared. Rashba's pattern makes up 0% of the spins' squared length, with the same weights."]}, "run_times": {"this_property": ["r²SCAN+SOC single point with band energies (10 atoms, 4×4×4 k-mesh, with a search for the band edges over many further k-points): 23 s on 16 vCPUs (Intel Xeon)."]}}